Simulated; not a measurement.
{"property": "adsorption energy", "adsorbate": "AcOH", "adsorbate_name": "acetic acid", "adsorbate_formula": "C2H4O2", "surface": "TiN(111), with a full layer of NH in the places of the next N", "series": ["Adsorption of the carboxylic acids, RCOOH, on TiN(111), with a full layer of NH in the places of the next N, changing the group R", "Adsorption of AcOH on NHx-ended nitrides, changing the nitride", "Adsorption of AcOH on TiN(111), changing how the surface is ended"], "definition": "The energy of the slab with one adsorbate, less those of the relaxed clean slab and the free adsorbate, so that a negative one means binding. It has no zero-point, thermal or spin–orbit term.", "method": "Plane-wave PAW DFT, with a dipole correction and Gaussian smearing of 0.2 eV, extrapolated to none. r²SCAN+rVV10 relaxed the slabs at a cutoff of 570 eV with a shifted 2×2 mesh, and their energies are single points with a shifted 3×3 mesh. rev-vdW-DF2 and vdW-DF2 each relaxed the lowest structure and its references again, with no search of its own (so a looser form may be lower in it) and with the slab scaled to its own lattice, at 510 eV (570 for vdW-DF2). The free adsorbate is in a box, at Γ with 0.01 eV of smearing. The DFT code's cutoffs are the middle of a smooth edge, and its single points have its search for lower electronic states. The slab's runs have no spin.", "slab": "The slab was cut from the bulk crystal, with 7 atomic layers, of which 4 are Ti. The lowest 3 are held at the bulk's places. A held layer of O covers its back. Its cell has 48 Ti, 48 N, 12 H and 12 O, and one adsorbate on one side, which is 1.08 per nm².", "search": "The learned potential PET-MAD with D3 and another learned potential proposed poses from 240 starts and 48 further moves. DFT took a few steps in 10 trials, and went on to relax 4. The search was for the whole molecule, and didn't look for its reactions, whose products may lie much lower. Starts were put in contact, so a barrier may lie between the gas and a structure here.", "known_errors": "This sort of face wasn't checked against measurements. On others r²SCAN+rVV10 mostly bound small adsorbates too strongly, with mean errors of 23% for atoms, radicals and CO on bare metals, 31% for other molecules there and 41% on bare conducting compounds. Against the RPA on its own structures, on Cu, Ru, Mo and TiN, r²SCAN+rVV10 bound molecules more strongly by 0.42 eV on average (44%, in 38 cases), and atoms and radicals by 0.45 eV (12%, in 17). rev-vdW-DF2 did so by 21% and 13%. In 70 random cases, two searches that were at least as thorough as this one differed by over 0.05 eV in five (by up to 1.2 eV, or about 50%), and in a sixth only one of them found a minimum with the molecule whole. So a lower structure is missed in a few per cent or more. In 25 cases, 1.3 to 2 times the area moved the energy by 0.02 eV on average (1%), and 0.19 at most. On ten metallic faces two more held layers moved CO's and O's energies by 0.06 eV on average (2%), and by 0.13 at most.", "notes": ["The full, ordered layer is an idealised ending."], "adsorption_energy_eV": {"r²SCAN+rVV10": -0.57, "rev-vdW-DF2": -0.49, "vdW-DF2": -0.39}, "agreement": "The 3 functionals agree on the sign. They span 0.18 eV, or 32% of r²SCAN+rVV10's value.", "log10_of_the_desorption_rate_per_s": {"about": "Only an estimate, which takes the binding energy for the barrier. Its prefactor of 1e16 per second is assumed, and could be off by two or three powers of ten. Each 0.1 eV of error in the energy is about another, and r²SCAN+rVV10 mostly binds too strongly, so the true rate is probably higher, and may lie outside the range. A reaction may come first.", "150 °C": {"r²SCAN+rVV10": 9, "range_over_the_functionals": [9, 11]}, "300 °C": {"r²SCAN+rVV10": 11, "range_over_the_functionals": [11, 13]}}, "in_r²SCAN+rVV10": {"geometry": {"about": "A bond here is a distance within 0.4 Å of the sum of two covalent radii, or 0.3 Å with H.", "binding": "No atom of it is within bonding distance of the surface. It donates 1 hydrogen bond and accepts 1 hydrogen bond.", "hydrogen_bonds_ang": [{"adsorbate O–H···N": 1.86}, {"surface N–H···O": 2.02}], "height_of_its_lowest_O_over_the_outermost_N_ang": 2.44, "its_most_changed_bonds_free_and_adsorbed_ang": {"O–H": [[0.968, 1.0]], "C–O": [[1.356, 1.334], [1.203, 1.215]], "C–H": [[1.091, 1.085], [1.085, 1.091], [1.09, 1.091]]}, "largest_move_in_the_slab_but_for_H_ang": {"Ti": 0.05}, "shortest_distance_to_its_periodic_images_ang": 8.16}, "parts_of_the_energy_eV": {"straining_the_slab": 0.14, "straining_the_adsorbate": 0.04, "joining_the_two_in_those_shapes": -0.75}, "rVV10's_term_within_the_whole_eV": -0.21, "bader_charges_e": {"net_on_the_adsorbate's_atoms": -0.04, "at_its_closest_bonds_before_and_after": {"adsorbate H (which had bonds to 1 O)": [0.59, 0.63], "surface N (which had bonds to 1 H and 3 Ti)": [-1.45, -1.52], "surface H (which had bonds to 1 N)": [0.35, 0.41], "adsorbate O (which had bonds to 1 C)": [-1.23, -1.24]}}, "dipole_of_the_free_adsorbate_debye": 1.77, "work_function_clean_and_covered_eV": [2.49, 2.52], "d_band_centre_of_the_clean_site_from_the_fermi_level_eV": {"Ti": 1.08}, "structure": {"about": "In Å, from the slab's nearest atom, with z along the outward normal.", "cell_ang": [[10.347, 0.0, 0.0], [-5.174, 8.961, 0.0], [0.0, 0.0, 31.0]], "adsorbate": ["C -0.69 1.21 3.80", "C -0.47 0.82 2.37", "O 0.12 -0.18 2.01", "O -1.00 1.71 1.53", "H -0.26 0.46 4.46", "H -1.76 1.31 4.00", "H -0.24 2.18 3.99", "H -0.83 1.42 0.59"], "nearest_atoms_of_the_slab": ["H 0.00 0.00 0.00", "N -0.26 0.44 -0.89", "H -0.25 3.49 0.10", "H -2.92 1.95 0.10", "N -2.85 1.93 -0.91", "N -0.25 3.43 -0.92", "Ti -1.97 0.44 -1.96", "Ti 0.61 1.93 -1.96", "H 2.27 -1.07 0.10", "H -0.22 -2.52 0.10", "H 2.33 1.89 0.11", "H -2.82 -1.08 0.11", "Ti -1.98 3.43 -1.98", "N -2.83 -1.06 -0.91", "N 2.33 1.92 -0.91", "N 2.33 -1.06 -0.92", "N -0.25 -2.55 -0.92", "N -1.11 1.92 -3.20", "Ti 0.62 -1.07 -2.03"]}}, "as_the_other_functionals_relaxed_it": {"rev-vdW-DF2": {"lattice_longer_by_percent": 0.1, "distance_from_its_H_to_Ti_ang": 2.97}, "vdW-DF2": {"lattice_longer_by_percent": 2.5, "distance_from_its_H_to_H_ang": 1.9}}, "orbital_levels_from_the_vacuum_eV": {"about": "An empty level within 1.2 eV of the vacuum is left out.", "r²SCAN+rVV10": {"free_adsorbate": {"highest_filled": -6.82}}}, "runs_below": "They are those on the slab with its adsorbate, and any that ran out of memory. The references' had like inputs, and are left out with their warnings. The first steps were stopped after six on purpose, which the DFT code can call a failure.", "run_times": ["relaxations with a learned potential, and not DFT (128 atoms): 29 s on one shared H100.", "search for poses with the learned potential PET-MAD-S 1.6.0 and D3 (128 atoms): 1,592 s on 16 vCPUs (AMD EPYC).", "r²SCAN+rVV10 first steps from several poses in the DFT code, 3 runs (128 atoms): 564 to 1,220 s each on 8 vCPUs (AMD EPYC).", "r²SCAN+rVV10 relaxation, 4 runs (128 atoms): 115 to 1,013 s each on 8 vCPUs (AMD EPYC, Intel Xeon).", "run in the DFT code that needed more memory, 2 runs: 398 to 727 s each on 8 vCPUs (AMD EPYC).", "r²SCAN+rVV10 single point (128 atoms): 421 s on 16 vCPUs (AMD EPYC).", "rev-vdW-DF2 relaxation (128 atoms): 545 s on 8 vCPUs (AMD EPYC).", "rev-vdW-DF2 single point (128 atoms): 208 s on 8 vCPUs (Intel Xeon).", "vdW-DF2 relaxation (128 atoms): 709 s on 8 vCPUs (AMD EPYC).", "vdW-DF2 single point (128 atoms): 113 s on 16 vCPUs (AMD EPYC)."]}